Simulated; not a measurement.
{"step": "AlH2(dmap)* → AlH2* + dmap*", "abbreviations": {"dmap": "1-dimethylamino-2-propoxide, C5H12NO"}, "face": "θ-CuAl₂(001)", "about": "Part of a network of reactions for the thermal atomic layer deposition of CuAl2 on itself. The slab was cut from the crystal at rev-vdW-DF2's lattice (a = 6.044, c = 4.870 Å), and is 7.1 Å thick, with its lowest 55% of atoms held and Al outermost. In rev-vdW-DF2 it had the lowest surface energy of 29 endings of 9 low-index faces that aren't polar, each in its smallest cell, at chemical potentials midway between those of the film's equilibria with its two neighbouring solids. In rev-vdW-DF2's tests of this slab with Cl, CO and an adatom, a finer k-mesh than the energies' moved an energy of adsorption by up to 0.07 eV (5.8%), a wider cell (where the site was the same) by 0.02 eV (1.8%), and more held layers by 0.10 eV (8.0%), where the percentages are of those energies' mean size. The film is taken to be this form of the crystal, though it may grow in another, or be amorphous.", "method": "Plane-wave PAW DFT in our DFT code. rev-vdW-DF2 made the structures and vibrations, from starts that learned potentials proposed, and r²SCAN+rVV10, optB88-vdW and RPBE are single points on those structures. optB88-vdW is close kin to rev-vdW-DF2, so their agreement shows little, and RPBE has no dispersion, so it binds large fragments too weakly. A star marks what is adsorbed. Each fragment is alone in its cell on a clean face, where a film that grows is crowded and rough. Energies are electronic, with no zero-point energy unless they say so. The slab is Al64Cu24, with its lowest 48 atoms held, in a cell of 1.46 nm² by 25 Å, with a dipole correction. Its k-mesh is 3×3 for structures and 3×3 for energies, which are extrapolated from a Gaussian smearing of 0.2 eV. Each energy had a search for lower electronic states. rev-vdW-DF2's also tested for a magnet, and the other methods have spin only where it found one. Wavenumbers are with the slab held still, so by the reduced mass the stretch of a bond to one of its atoms is too low, by up to about half where that atom is much the lighter. Reactants and products are each at their lowest found, and apart, from runs that aren't among those timed here. Free molecules and solids were relaxed in rev-vdW-DF2 too, in cells and meshes of their own, and each method has one cutoff for them and the slab. Atoms count as bonded within 1.22 times the sum of their covalent radii plus 0.1 Å, and hollows of different stacking aren't told apart.", "search": "The learned potential PET-MAD began 32 scans, and refined the lowest, which it also tried at 24 other places. Another learned potential climbed from 32 copies of the lowest tops. DFT tried 2 of the lowest paths, and a lower one may exist. Moves between sites and conformers are taken to be faster than the step. One calculator jumped between all these structures, which is the likely cause of any warning on its trajectory's energy.", "known_errors": ["Against 15 barriers of small molecules on Ru, Rh, Ir and NiAl, derived from measurements (three are those of functionals that match molecular beams, one of them RPBE), the mean absolute error was 0.41 eV (46% of the mean size) in rev-vdW-DF2, 0.50 (55%) in r²SCAN+rVV10, 0.35 (39%) in optB88-vdW and 0.16 (18%) in RPBE. On average rev-vdW-DF2 put the 7 from the gas 0.56 eV (77%) too low, the 5 splittings on the surface 0.29 eV (31%) too low and the 3 recombinations 0.28 eV (22%) too high. In rev-vdW-DF2, 29 differences between them of over 0.2 eV (0.87 on average) were 58% off, and 86% had the right sign. So rev-vdW-DF2 missed our pass mark (0.2 eV and 25%, with differences under 50% off and 85% right in sign). RPBE met it. Trends between faces are barely tested. No measured case had a halogen, a precursor or a large ligand, or was on Mo or a silicide.", "In all 26 whole reactions that were checked against tabulated enthalpies (of metal halides, carbonyls and RuO₄), all four methods put the way from the gaseous precursor to the film too far uphill, by a mean 1.6 to 1.9 eV a molecule (47% to 57% of the mean size). Their spread doesn't show this error, and how it's shared among the steps is unknown.", "A random 162 steps were searched again on PET-MAD alone, about three times as hard and from another seed. In rev-vdW-DF2 its top was over 0.1 eV lower (about 14% of a typical barrier) in 24, and that much higher in 11. Only 10 of the lower ones were converged saddles that lead to the products, and those were at most 0.5 eV lower.", "As a test of the program alone, VASP made r²SCAN+rVV10 single points on the same structures for 1099 steps of smaller fragments without spin. Its barriers differed from our DFT code's by a mean 0.004 eV (0.6% of their mean size), and by at most 0.03."], "outcome": "The top is a saddle that was converged on DFT's forces, with a negative curvature along its mode. DFT relaxations from its two sides gave the structures before and after it. Those could stop at 0.05 eV/Å, so either may be a shelf and no true minimum. It's the highest point of a path of several stages, not all of which DFT followed.", "top_above_the_reactants_eV": {"rev-vdW-DF2": 1.29, "r²SCAN+rVV10": 1.59, "optB88-vdW": 1.21, "RPBE": 1.38, "range": "0.38 eV, 28% of their mean size (0.38 eV without RPBE)"}, "top_above_the_free_molecule_eV": {"rev-vdW-DF2": -0.97, "r²SCAN+rVV10": -0.94, "optB88-vdW": -1.08, "RPBE": 0.22, "range": "1.30 eV, 162% of their mean size (0.14 eV without RPBE)", "signs": "differ, but only by RPBE's"}, "reaction_energy_eV": {"rev-vdW-DF2": 0.28, "r²SCAN+rVV10": 0.22, "optB88-vdW": 0.3, "RPBE": 0.46, "range": "0.24 eV, 76% of their mean size (0.08 eV without RPBE)", "signs": "agree"}, "rates": {"about": "By transition-state theory, at kT/h over the highest in free energy of the top and the two sides, with no tunnelling, diffusion or count of equivalent paths. Where two fragments meet, a constant is per site, and is to be multiplied by both coverages. The adsorbate's atoms vibrate harmonically on a rigid slab, with imaginary modes and those under 50 cm⁻¹ raised to that, which understates the entropy of what is loosely bound.", "°C": [200, 300, 400], "forward": {"rev-vdW-DF2_zero_point_change_to_the_top_eV": -0.06, "rev-vdW-DF2_prefactor_over_the_top_at_300_°C_per_s": "1.2e+13", "log10_rate_constant_per_s": {"rev-vdW-DF2": [-0.1, 2.3, 4.0], "r²SCAN+rVV10": [-3.2, -0.3, 1.7], "optB88-vdW": [0.7, 3.0, 4.5], "RPBE": [-1.0, 1.5, 3.3], "range": [3.9, 3.3, 2.8], "range_without_RPBE": [3.9, 3.3, 2.8]}}, "backward": {"rev-vdW-DF2_zero_point_change_to_the_top_eV": -0.01, "rev-vdW-DF2_prefactor_over_the_top_at_300_°C_per_s": "9.1e+12", "log10_rate_constant_per_s": {"rev-vdW-DF2": [2.3, 4.2, 5.5], "r²SCAN+rVV10": [-1.5, 1.0, 2.8], "optB88-vdW": [3.3, 5.0, 6.2], "RPBE": [3.2, 5.0, 6.2], "range": [4.8, 4.0, 3.4], "range_without_RPBE": [4.8, 4.0, 3.4]}}, "from_the_gas": {"about": "Of an ideal gas that is trapped at every collision, and then either leaves or takes this step, on 15 sites a nm².", "collisions_per_site_and_s_at_10_Pa": [7100.0, 6400.0, 5900.0], "log10_chance_per_collision": {"rev-vdW-DF2": [0.0, 0.0, 0.0], "r²SCAN+rVV10": [0.0, 0.0, 0.0], "optB88-vdW": [0.0, 0.0, 0.0], "RPBE": [-8.4, -7.8, -7.4], "range": [8.4, 7.8, 7.4], "range_without_RPBE": [0.0, 0.0, 0.0]}}}, "in_rev-vdW-DF2": {"apart": {"AlH2(dmap)*": "Al to 4 Al and 1 Cu; O to 1 Al; H to 1 Al (×2)", "AlH2*": "Al to 4 Al and 1 Cu; H to 1 Al (×2)", "dmap*": "O to 2 Al; N to 1 Al"}, "along_the_path": {"before": {"eV_against_the_top_on_the_structures_mesh": -0.56, "parting_Al1–O8_Å": 1.88, "bonded": "Al to 3 Al; O to 1 Al; N to 1 Al; H to 1 Al"}, "top": {"eV_against_the_top_on_the_structures_mesh": 0.0, "parting_Al1–O8_Å": 2.69, "bonded": "Al to 3 Al; O to 1 Al; N to 1 Al; H to 1 Al"}, "after": {"eV_against_the_top_on_the_structures_mesh": -0.59, "parting_Al1–O8_Å": 4.17, "bonded": "Al to 3 Al; O to 2 Al; N to 1 Al; H to 1 Al"}}, "at_the_top": {"bonds_to_the_slab_Å": {"Al1–Al(s)": [2.48, 2.96, 2.97], "O8–Al(s)": [1.83], "N12–Al(s)": [2.26], "H21–Al(s)": [1.76]}, "own_bonds_Å": {"C2–C6": 1.53, "C6–O8": 1.42, "C6–C9": 1.53, "C9–N12": 1.49, "N12–C13": 1.48, "N12–C17": 1.48, "Al1–H21": 1.7, "Al1–H22": 1.6}, "bader_charge_e": "not given, as its basins were doubtful", "work_function_eV": {"clean": 4.06, "with_it": 3.41}, "largest_move_of_a_slab_atom_Å": 0.59, "wavenumbers_cm-1": "148i 53 67 79 113 139 162 169 201 217 252 270 278 304 318 333 391 430 436 450 466 494 535 539 810 858 899 921 975 1000 1059 1068 1074 1102 1125 1157 1163 1216 1269 1303 1338 1351 1360 1382 1401 1417 1421 1428 1434 1439 1441 1450 1509 1801 2886 2888 2905 2912 2926 2939 2975 2992 3000 3014 3017 3071", "structure_Å": "Al1 0.00 0.00 2.02; C2 -2.37 3.64 3.64; H3 -2.74 4.37 2.90; H4 -3.05 2.78 3.66; H5 -2.39 4.12 4.64; C6 -0.96 3.18 3.28; H7 -0.63 2.45 4.04; O8 -0.91 2.53 2.02; C9 0.00 4.38 3.30; H10 -0.44 5.21 2.73; H11 0.14 4.72 4.34; N12 1.34 4.11 2.70; C13 2.02 3.01 3.41; H14 2.13 3.27 4.48; H15 3.01 2.85 2.97; H16 1.44 2.08 3.33; C17 2.15 5.33 2.88; H18 1.64 6.19 2.42; H19 2.29 5.54 3.96; H20 3.13 5.20 2.41; H21 1.57 0.60 1.77; H22 -0.19 -0.07 3.61; Al(s) 0.97 -2.17 0.24; Al(s) 2.04 0.97 0.11; Al(s) -1.18 -0.13 -0.15; Al(s) -1.77 2.85 0.44; Al(s) 1.12 3.80 0.46"}}, "notes": ["No barrier was sought between the gas and its adsorbed state."], "run_times": ["a search for a fragment's poses with the learned potential PET-MAD (110 atoms): 1,137 s on 16 vCPUs (AMD EPYC).", "a search for a step's saddles with the learned potential PET-MAD (110 atoms): 3,578 s on 16 vCPUs (AMD EPYC).", "rev-vdW-DF2 search for a saddle and its ends in our DFT code, with the learned potential PET-MAD choosing the steps, 2 runs (110 atoms): 1,629 to 1,712 s each on 16 vCPUs (AMD EPYC).", "rev-vdW-DF2 relaxation of a slab in our DFT code (88 atoms): 45 s on 16 vCPUs (AMD EPYC).", "rev-vdW-DF2 single point on a slab in our DFT code, with a search for lower electronic states, 3 runs (88 to 110 atoms): 29 to 250 s each on 16 vCPUs (AMD EPYC).", "r²SCAN+rVV10 single point on a slab in our DFT code, with a search for lower electronic states, 2 runs (88 to 110 atoms): 112 to 221 s each on 16 vCPUs (AMD EPYC).", "optB88-vdW single point on a slab in our DFT code, with a search for lower electronic states, 2 runs (88 to 110 atoms): 32 to 61 s each on 16 vCPUs (AMD EPYC).", "RPBE single point on a slab in our DFT code, with a search for lower electronic states, 2 runs (88 to 110 atoms): 34 to 40 s each on 16 vCPUs (AMD EPYC).", "searches for saddles and their ends with a learned potential, and not DFT (110 atoms): 32 s on one shared H100.", "rev-vdW-DF2 force constants of an adsorbate by finite differences in our DFT code, 4 runs (110 atoms): 661 to 1,639 s each on 16 vCPUs (AMD EPYC)."]}